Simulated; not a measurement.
{"title": "CHF₃ breaking the last Si–O back bond of (*O)SiF₃, on amorphous SiO₂ with 4.1 F per nm² (after 2 HF), at site 1", "sort": "cleavage of the last back bond", "process": "chemical etching, by neutral molecules or atoms in a vacuum, with no ions, light or solvent", "equation": "(*O)SiF₃ + CHF₃(g) → *OCHF₂ + SiF₄(g)", "notation": "A star marks an atom that is bound to the rest of the solid, a dot a dangling bond, and (g) one molecule or atom in the gas.", "surface": "amorphous SiO₂ with 4.1 F per nm². The surface had already been through (*O)₃SiF + HF(g) → (*O)₂SiF₂ + *OH. Then came (*O)₂SiF₂ + HF(g) → (*O)SiF₃ + *OH. Each earlier step gave the lowest such product that a search found, whatever its barrier. The values are those of this slab's site 1 alone, and a glass's other sites can differ widely, even with the same formula.", "molecules": ["CHF₃, trifluoromethane"], "series": [{"series": "A molecule breaks one of a surface atom's bonds (the proton's relay: none; the surface: amorphous SiO₂ with 4.1 F per nm²; the site: 1; the bond: to *O (a back bond); the atom's end groups: F₃; the atom's bonds to the solid: 1; the earlier steps: 2 × HF)", "what_changes": "the etchant", "here": "CHF₃"}, {"series": "A molecule breaks one of a surface atom's bonds (the etchant: CHF₃; the proton's relay: none; the atom's end groups: F₃; the atom's bonds to the solid: 1; the earlier steps: 2 × HF; the kind of bond: one to the solid)", "what_changes": "the surface and its site", "here": "amorphous SiO₂ with 4.1 F per nm²; site 1; (*O)SiF₃; bond to *O (a back bond)"}, {"series": "A molecule breaks one of a surface atom's bonds (the etchant: CHF₃; the proton's relay: none; the surface: amorphous SiO₂ with 4.1 F per nm²; the site: 1; the atom's end groups at first: F; the kind of bond: one to the solid; the earlier steps' gas: HF)", "what_changes": "the number of earlier steps on that atom", "here": "2, (*O)SiF₃, bond to *O (a back bond)"}], "method": {"slab": "The slab was cut from a glass that the learned potential PET-MAD-S 1.6 quenched from the melt, and that r²SCAN+rVV10 relaxed to zero stress. Its lower part is held, and the cut bonds there are capped with H or OH. That potential chose which silanols to condense, and annealed the top, and r²SCAN+rVV10 then chose among several forms. F took the place of every silanol's OH, and one Si bears two. For this record DFT relaxed all but the 34 held atoms of the slab's 99 (Si₂₉H₈O₅₄F₈), in a periodic cell of 12.05 by 12.04 Å at 91° (1.45 nm²) that is 25 Å high. The cell's sides and the held atoms' places were set beforehand, with our DFT code, another plane-wave PAW code.", "dft": "Plane-wave PAW DFT in VASP 6.6.1, with a cutoff of 500 eV, the Γ point alone, Gaussian smearing of 0.01 eV and a dipole correction. Each gas is one molecule in a box, at the same cutoff. The PAW datasets are VASP's C_GW_new, F_GW_new, H_GW, O_GW_new and Si, whose projectors are applied in real space on slabs. Structures were converged on r²SCAN+rVV10's own forces, to 0.03 eV/Å unless a doubt says otherwise, by our optimiser, in which a learned potential only chooses the next point. A few later relaxations took BFGS steps instead. Each energy is then a single point from a fresh start, with its total moment held at a whole number. Where a closed shell on a slab had orbitals that polarise easily, or a narrow gap, a start with opposed moments was tried too, and a triplet if that won, if the gap was narrow or, in r²SCAN+rVV10, if one atom had filled and empty levels close together. A molecule with a small gap was tried at other total moments. Other methods began from r²SCAN+rVV10's moments, and on a slab kept an open shell's total. The lowest state is given, and that search can miss a lower one. The values in HSE06-D3(BJ), rev-vdW-DF2 and RPBE are such single points on r²SCAN+rVV10's structures, and not those methods' own minima or saddles. RPBE has no dispersion term, so can put a state that dispersion binds, as it does a large adsorbed molecule, far too high. Short launches in RPBE start each run, seed its spins, and print the charges of r²SCAN+rVV10's orbitals, which they then hold still. Their energies and forces, of which VASP can warn, aren't used. HSE06's exact exchange is on VASP's coarser grid (PRECFOCK = Fast), which by an estimate puts about 1% of such cases off by 0.02 to 0.05 eV, or over 10% of a small value.", "search": "Paths were searched with the potential PET-MAD (PET-MAD-S 1.6, learned from r²SCAN without spin), with D3(BJ) added. From 1 choice of reacting atoms it relaxed 123 poses with the bonds half made, tried to climb from 19 of them to saddles, and drove the bonds from 26 other starts, and found 4 paths, repeats included. 4 of the lowest paths were then tried in DFT. The record gives one that runs downhill from the gas if there is one, and otherwise the lowest, preferring those without side reactions. Each saddle has a negative curvature in DFT, and was followed down on both sides. A lower path, or another reaction altogether, may exist. Any barrier between the gas and the path's start wasn't searched for in DFT. Beside those counts, a second search from 34 new starts, with another learned potential, offered DFT no further path. The lowest product was also sought by a second search, from new starts.", "clusters": "A value “on a cluster” is the slab's in HSE06-D3(BJ), plus the named method's less HSE06-D3(BJ)'s on CH4F6OSi2, which is cut from each structure around the reacting atoms, with H on its 3 cut bonds. A gas is its own cluster. Those runs are PySCF's, all-electron and scalar-relativistic (X2C), with density fitting and no counterpoise correction. The functionals are in x2c-TZVPPall with added diffuse functions, and the VV10 and rVV10 terms are evaluated on densities that were converged without them. CCSD(T) is on restricted Hartree–Fock orbitals in x2c-TZVPPall, with a frozen core, and without the empty natural orbitals that MP2 and HSE06 hardly fill. MP2 adds those orbitals and the step to x2c-QZVPPall with diffuse functions, without extrapolating. Whatever the cluster leaves out, such as most of a molecule's binding by dispersion, stays the hybrid's. As a test of the cut, the change from r²SCAN+rVV10 to HSE06-D3(BJ) in the barrier differs by 0.07 eV between cluster and slab, or 3% of that value. In six steps of deposition, ωB97M-V's values on a cluster lay a mean 0.07 eV (6%) from its values on the whole slab in our DFT code, mostly binding more, and 0.19 eV (25%) for one adsorption.", "zero_point_terms": "They are harmonic, from the vibrations of 11 atoms at and around the reacting bonds, with all the others held. DFT's are from central differences of 0.03 Å, which soften the turning of an X–H, so that a free H₂'s or HF's reads up to about 200i cm⁻¹. "}, "known_errors": ["Where 17 saddles from the same search were set against experiments, mostly for small molecules on silicon and metals, r²SCAN+rVV10's energy from the gas was off by 0.38 eV on average (70% of their mean size), and too low in 16. Against seven measured activation energies of eliminations from silanes, halodisilanes and germanes in the gas, r²SCAN+rVV10 with zero-point terms was off by 0.18 eV on average (8%), and missed our mark on the changes between like reactions (0.28 eV off, or about 100% of their mean size). On those molecules ωB97M-V (7%) and CCSD(T) (5%) met our marks. The highest step of one atom's removal didn't predict the measured activation energies of eight whole etches of Si and SiO₂, and missed our mark. Three of those, all by halogens or their atoms, had a stage for which no path to a stable product was found, and the other five were off by 0.8 eV on average (about 80%). These checks, and any counts of repeated searches, are from calculations in our DFT code, another code. The quickest 26 of 28 steps that were searched afresh in both codes had the same sort of outcome, though in one a search found only a part of the path. Their r²SCAN+rVV10 barriers and other energies differed by a mean 0.018 eV (under 2%), and by at most 0.05 eV but for two reaction energies (0.13 and 0.28 eV), whose searches probably found different products. The other 2 weren't compared.", "In a random 44 steps with a whole barrier, a harder search from another seed moved that by a mean 0.04 eV (3%), and lowered no highest saddle by over 0.05 eV, but in two it found only a barrier 0.3 or 0.5 eV (5 or 48%) higher. Of eight with a partial or stray path, it lowered one by 1.05 eV (75% of those barriers' mean). Of 11 with no barrier, it gave a saddle in one. ", "Energies are electronic ones, extrapolated to no smearing, with no zero-point, thermal or entropy terms and no spin–orbit coupling. They hold for this slab and coverage, and the slab's size wasn't varied for this case.", "A surface that earlier steps prepared may not be in its lowest form. "], "doubts": ["Some of these results are doubtful; see the notes after them."], "reacting_bonds": {"mechanism_searched": "The reacting Si atom gains F, and the O atom from which it parts gains CHF₂.", "site_and_mechanism": "directly", "bonds_to_form": ["Si74–F102", "O63–C100"], "bonds_to_break": ["F102–C100", "Si74–O63"]}, "outcome": "One saddle was found on the path.", "values": [{"quantity": "barrier", "definition": "The energy of the saddle less that of the path's start.", "eV": {"r²SCAN+rVV10": 2.92, "CCSD(T) on a cluster": 3.37, "HSE06-D3(BJ)": 3.33, "rev-vdW-DF2": 2.95, "RPBE": 3.69, "ωB97M-V on a cluster": 3.2}, "agreement": "The slab's 3 methods with dispersion span 0.41 eV, or 14% of r²SCAN+rVV10's value.", "zero_point_term_to_add_eV": {"r²SCAN+rVV10": -0.03}}, {"quantity": "saddle's energy from the gas", "definition": "The energy of the saddle less that of the reactants apart. It's negative where the saddle lies below the gas's level.", "eV": {"r²SCAN+rVV10": 2.57, "CCSD(T) on a cluster": 3.12, "HSE06-D3(BJ)": 3.08, "rev-vdW-DF2": 2.68, "RPBE": 3.83, "ωB97M-V on a cluster": 2.95}, "agreement": "The slab's 3 methods with dispersion agree on the sign, and span 0.51 eV, or 20% of r²SCAN+rVV10's value. RPBE, without dispersion, has the same sign as r²SCAN+rVV10.", "zero_point_term_to_add_eV": {"r²SCAN+rVV10": -0.02}}, {"quantity": "reverse barrier", "definition": "The energy of the saddle less that of the path's end.", "eV": {"r²SCAN+rVV10": 2.88, "CCSD(T) on a cluster": 3.29, "HSE06-D3(BJ)": 3.2, "rev-vdW-DF2": 2.92, "RPBE": 3.65, "ωB97M-V on a cluster": 3.1}, "agreement": "The slab's 3 methods with dispersion span 0.32 eV, or 11% of r²SCAN+rVV10's value.", "zero_point_term_to_add_eV": {"r²SCAN+rVV10": -0.04}}, {"quantity": "largest rise", "definition": "Each method's own largest rise from one state to a later one, between the reactants and the products, among the states that it calculated. In r²SCAN+rVV10 it's from the path's start to the saddle.", "eV": {"r²SCAN+rVV10": 2.92, "CCSD(T) on a cluster": 3.37, "HSE06-D3(BJ)": 3.33, "rev-vdW-DF2": 2.95, "RPBE": 3.83, "ωB97M-V on a cluster": 3.2}, "agreement": "The slab's 3 methods with dispersion span 0.41 eV, or 14% of r²SCAN+rVV10's value.", "zero_point_term_to_add_eV": {"r²SCAN+rVV10": -0.03}}, {"quantity": "adsorption energy", "definition": "The energy of the path's start less that of the reactants apart. It's negative where the gas binds, before it reacts. Only places near the reacting sites were searched.", "eV": {"r²SCAN+rVV10": -0.34, "CCSD(T) on a cluster": -0.25, "HSE06-D3(BJ)": -0.25, "rev-vdW-DF2": -0.27, "RPBE": 0.14, "ωB97M-V on a cluster": -0.25}, "agreement": "The slab's 3 methods with dispersion agree on the sign, and span 0.09 eV, or 26% of r²SCAN+rVV10's value. RPBE, without dispersion, has the opposite sign to r²SCAN+rVV10.", "zero_point_term_to_add_eV": {"r²SCAN+rVV10": 0.02}}, {"quantity": "reaction energy", "definition": "The energy of the products apart less that of the reactants apart. It's negative where the step releases energy. The surface after was relaxed from this path's end, and may not be in its lowest form.", "eV": {"r²SCAN+rVV10": 0.05, "CCSD(T) on a cluster": 0.09, "HSE06-D3(BJ)": 0.15, "rev-vdW-DF2": -0.03, "RPBE": -0.18, "ωB97M-V on a cluster": 0.12}, "agreement": "The slab's 3 methods with dispersion lie on both sides of zero, and span 0.18 eV. RPBE, without dispersion, has the opposite sign to r²SCAN+rVV10.", "zero_point_term_to_add_eV": {"r²SCAN+rVV10": 0.0}}, {"quantity": "reaction energy to the lowest product found", "definition": "The same equation's energy, to the lowest product of a separate search over sites and conformers, which a learned potential proposed and DFT relaxed. No path to that product was calculated. This case's series take this value. Its route or site: directly. In it O63 is bonded to C100 and Si48; C100 is bonded to H101, F103, O63 and F104.", "eV": {"r²SCAN+rVV10": -0.13, "HSE06-D3(BJ)": 0.03, "rev-vdW-DF2": -0.16, "RPBE": -0.17}, "agreement": "The slab's 3 methods with dispersion lie on both sides of zero, and span 0.19 eV, or 146% of r²SCAN+rVV10's value. RPBE, without dispersion, has the same sign as r²SCAN+rVV10."}, {"quantity": "reaction energy before anything leaves", "definition": "The energy of the path's end less that of the reactants apart. In r²SCAN+rVV10 the path's end lies 0.26 eV above the lowest adsorbed product found.", "eV": {"r²SCAN+rVV10": -0.3, "CCSD(T) on a cluster": -0.17, "HSE06-D3(BJ)": -0.12, "rev-vdW-DF2": -0.24, "RPBE": 0.18, "ωB97M-V on a cluster": -0.15}, "agreement": "The slab's 3 methods with dispersion agree on the sign, and span 0.18 eV, or 60% of r²SCAN+rVV10's value. RPBE, without dispersion, has the opposite sign to r²SCAN+rVV10.", "zero_point_term_to_add_eV": {"r²SCAN+rVV10": 0.03}}, {"quantity": "desorption energy of what leaves", "definition": "The energy of the products apart less that of the path's end. It includes the surface's relaxation afterwards, and no barrier to it was searched for. In r²SCAN+rVV10 its surface after the step lies 0.18 eV above the lowest product found, so a better way to the gas may need up to that much less. In r²SCAN+rVV10 the path's end lies 0.26 eV above the lowest adsorbed product found.", "eV": {"r²SCAN+rVV10": 0.35, "CCSD(T) on a cluster": 0.26, "HSE06-D3(BJ)": 0.27, "rev-vdW-DF2": 0.21, "RPBE": -0.36, "ωB97M-V on a cluster": 0.27}, "agreement": "The slab's 3 methods with dispersion agree on the sign, and span 0.14 eV, or 40% of r²SCAN+rVV10's value. RPBE, without dispersion, has the opposite sign to r²SCAN+rVV10.", "zero_point_term_to_add_eV": {"r²SCAN+rVV10": -0.03}}, {"quantity": "reaction energy to the lowest adsorbed product found", "definition": "The energy of a lower form of the path's end less that of the reactants apart. DFT had met it in this case's searches, and relaxed it again, but no path to it is given. The atoms that are to leave lie up to 6.8 Å from their places at the path's end, and the others up to 2.9 Å. No bond's length differs by over 15%.", "eV": {"r²SCAN+rVV10": -0.57, "HSE06-D3(BJ)": -0.38, "rev-vdW-DF2": -0.49, "RPBE": -0.01}, "agreement": "The slab's 3 methods with dispersion agree on the sign, and span 0.19 eV, or 33% of r²SCAN+rVV10's value.", "zero_point_term_to_add_eV": {"r²SCAN+rVV10": 0.03}}, {"quantity": "desorption energy from the lowest adsorbed product found", "definition": "The energy of the products apart less that of this adsorbed product. It includes the surface's relaxation afterwards, and no barrier to it was searched for. Here the surface was relaxed from this product, and in r²SCAN+rVV10 lies 0.18 eV below the path's own surface after the step.", "eV": {"r²SCAN+rVV10": 0.44, "HSE06-D3(BJ)": 0.4, "rev-vdW-DF2": 0.34, "RPBE": -0.17}, "agreement": "The slab's 3 methods with dispersion agree on the sign, and span 0.10 eV, or 23% of r²SCAN+rVV10's value. RPBE, without dispersion, has the opposite sign to r²SCAN+rVV10.", "zero_point_term_to_add_eV": {"r²SCAN+rVV10": -0.03}}], "rate_constants": {"about": "log₁₀ of rates in s⁻¹ over one saddle at one site, by harmonic transition-state theory. Each takes its method's energies, and r²SCAN+rVV10's quantum vibrations of the atoms that the zero-point terms cover, with those under 50 cm⁻¹ raised to that. The spread is that of the methods with dispersion. It isn't the whole error, since tunnelling, other paths, anharmonic motion and the other atoms' entropy are left out. None is given where a barrier is too low for the theory, or from a molecule that the method binds by under 3kT. They haven't been checked against measurements, and aren't rates of growth or etching.", "tables": [{"of": "From the gas over the saddle. It's for a free site and an ideal gas at 1 Torr, and holds while adsorbed molecules mostly desorb again. None is given where they would mostly fill the site.", "rates": [{"celsius": 25, "log10_per_second": {"r²SCAN+rVV10": -43.0, "CCSD(T) on a cluster": -52.3, "HSE06-D3(BJ)": -51.6, "rev-vdW-DF2": -44.9, "RPBE": -64.3, "ωB97M-V on a cluster": -49.4}, "spread_in_decades": 9.3}, {"celsius": 250, "log10_per_second": {"r²SCAN+rVV10": -24.1, "CCSD(T) on a cluster": -29.5, "HSE06-D3(BJ)": -29.0, "rev-vdW-DF2": -25.2, "RPBE": -36.3, "ωB97M-V on a cluster": -27.8}, "spread_in_decades": 5.4}, {"celsius": 600, "log10_per_second": {"r²SCAN+rVV10": -13.9, "CCSD(T) on a cluster": -17.1, "HSE06-D3(BJ)": -16.8, "rev-vdW-DF2": -14.5, "RPBE": -21.2, "ωB97M-V on a cluster": -16.1}, "spread_in_decades": 3.2}]}, {"of": "From the path's start over the saddle. The molecule can desorb instead, so this doesn't rank gases by how readily they react.", "rates": [{"celsius": 25, "log10_per_second": {"r²SCAN+rVV10": -37.7, "CCSD(T) on a cluster": -45.4, "HSE06-D3(BJ)": -44.8, "rev-vdW-DF2": -38.3, "RPBE": null, "ωB97M-V on a cluster": -42.6}, "spread_in_decades": 7.7}, {"celsius": 250, "log10_per_second": {"r²SCAN+rVV10": -16.9, "CCSD(T) on a cluster": -21.2, "HSE06-D3(BJ)": -20.9, "rev-vdW-DF2": -17.2, "RPBE": null, "ωB97M-V on a cluster": -19.6}, "spread_in_decades": 4.3}, {"celsius": 600, "log10_per_second": {"r²SCAN+rVV10": -5.7, "CCSD(T) on a cluster": -8.3, "HSE06-D3(BJ)": -8.1, "rev-vdW-DF2": -5.9, "RPBE": null, "ωB97M-V on a cluster": -7.3}, "spread_in_decades": 2.6}]}, {"of": "Backwards from the path's end over the saddle. The molecule can desorb instead, so this doesn't rank gases by how readily they react.", "rates": [{"celsius": 25, "log10_per_second": {"r²SCAN+rVV10": -36.3, "CCSD(T) on a cluster": -43.3, "HSE06-D3(BJ)": -41.8, "rev-vdW-DF2": -37.1, "RPBE": null, "ωB97M-V on a cluster": -40.2}, "spread_in_decades": 7.0}, {"celsius": 250, "log10_per_second": {"r²SCAN+rVV10": -15.7, "CCSD(T) on a cluster": -19.7, "HSE06-D3(BJ)": -18.8, "rev-vdW-DF2": -16.1, "RPBE": null, "ωB97M-V on a cluster": -17.9}, "spread_in_decades": 4.0}, {"celsius": 600, "log10_per_second": {"r²SCAN+rVV10": -4.7, "CCSD(T) on a cluster": -7.1, "HSE06-D3(BJ)": -6.5, "rev-vdW-DF2": null, "RPBE": null, "ωB97M-V on a cluster": -6.0}}]}]}, "states": {"about": "All of these are r²SCAN+rVV10's, unless a key names another method. An atom's number is its place in the cell, and a bonded neighbour is any atom within about 1.3 times the sum of the covalent radii, which at a saddle can be a mere contact. Energies count from the surface before the step, with any arriving gas far away. An imaginary wavenumber is from DFT's curvature along a direction that the optimiser's model gave, so its size is roughly a lower limit. Stiff vibrations are the harmonic ones above 1300 cm⁻¹, of the atoms around the reacting bonds alone. A slab's gap and edges are those of the whole thin slab at its k-points, surface states and underside included, so they aren't the material's own. Where a molecule has no bound empty level, its LUMO is a state of its box. The dipole is the whole cell's, and is positive where its positive end is on top. Bader's charges are from VASP's smooth valence density, in basins that critic2 found, and in tests lay up to 0.23 e from those of our DFT code (about 6% of Si's, and 10% of H's). ", "in_order": [{"state": "the surface before the step", "is": "a minimum", "lengths_Å": {"Si74–O63": 1.6}, "bonded_neighbours_Å": {"O63": "Si74 1.60, Si48 1.61", "Si74": "F98 1.56, F96 1.57, F94 1.57, O63 1.60"}, "bader_charges_e": {"O63": -1.62, "Si74": 3.29}, "gap_eV": {"r²SCAN+rVV10": 6.56, "HSE06-D3(BJ)": 7.71}, "band_edges_from_the_vacuum_eV": {"r²SCAN+rVV10": {"highest_filled": -8.7, "lowest_empty": -2.14}, "HSE06-D3(BJ)": {"highest_filled": -9.67, "lowest_empty": -1.96}}, "dipole_e_Å": -0.75, "angles_deg": {"Si74–O63–Si48": 145}}, {"state": "the arriving gas", "is": "a molecule of CHF₃", "lengths_Å": {"F102–C100": 1.34}, "stiff_vibrations_per_cm": [1368, 1372, 3106], "bonded_neighbours_Å": {"C100": "H101 1.09, F102 1.34, F104 1.34, F103 1.34", "F102": "C100 1.34"}, "bader_charges_e": {"C100": 1.88, "F102": -0.67}, "homo_lumo_gap_eV": {"r²SCAN+rVV10": 9.81, "HSE06-D3(BJ)": 10.62}}, {"state": "the path's start", "is": "a minimum", "energy_eV": -0.34, "lengths_Å": {"Si74–F102": 5.42, "O63–C100": 5.29, "F102–C100": 1.34, "Si74–O63": 1.6}, "stiff_vibrations_per_cm": [1367, 1369, 3137], "bonded_neighbours_Å": {"O63": "Si74 1.60, Si48 1.61", "Si74": "F94 1.56, F96 1.57, F98 1.57, O63 1.60", "C100": "H101 1.09, F102 1.34, F103 1.34, F104 1.35", "F102": "C100 1.34"}, "bader_charges_e": {"O63": -1.62, "Si74": 3.29, "C100": 1.84, "F102": -0.67, "sum over the atoms from the gas": -0.01}, "gap_eV": {"r²SCAN+rVV10": 6.56, "HSE06-D3(BJ)": 7.71}, "dipole_e_Å": -0.74}, {"state": "the saddle", "is": "a saddle", "energy_eV": 2.57, "lengths_Å": {"Si74–F102": 1.64, "O63–C100": 2.43, "F102–C100": 2.36, "Si74–O63": 1.82}, "angles_deg": {"C100–F102–Si74": 108, "O63–Si74–F102": 84, "F102–C100–O63": 58, "Si74–O63–C100": 99}, "imaginary_wavenumber_per_cm": 216, "stiff_vibrations_per_cm": [1307, 1538, 3264], "bonded_neighbours_Å": {"O63": "Si48 1.60, Si74 1.82", "Si74": "F96 1.61, F98 1.61, F94 1.62, F102 1.64, O63 1.82", "C100": "H101 1.08, F103 1.25, F104 1.25", "F102": "Si74 1.64"}, "bader_charges_e": {"O63": -1.55, "Si74": 3.31, "C100": 1.7, "F102": -0.83}, "gap_eV": {"r²SCAN+rVV10": 2.71, "HSE06-D3(BJ)": 4.06}, "dipole_e_Å": -1.25}, {"state": "the path's end", "is": "a minimum", "energy_eV": -0.3, "lengths_Å": {"Si74–F102": 1.56, "O63–C100": 1.37, "F102–C100": 4.5, "Si74–O63": 3.76}, "stiff_vibrations_per_cm": [1368, 1393, 3070], "bonded_neighbours_Å": {"O63": "C100 1.37, Si48 1.63", "Si74": "F96 1.56, F98 1.56, F102 1.56, F94 1.57", "C100": "H101 1.10, F104 1.34, F103 1.37, O63 1.37", "F102": "Si74 1.56"}, "bader_charges_e": {"O63": -1.4, "Si74": 3.3, "C100": 1.76, "F102": -0.82}, "gap_eV": {"r²SCAN+rVV10": 6.62, "HSE06-D3(BJ)": 7.75}, "dipole_e_Å": -0.84}, {"state": "the surface after the step", "is": "a minimum", "lengths_Å": {"O63–C100": 1.36}, "stiff_vibrations_per_cm": [1359, 1382, 3064], "bonded_neighbours_Å": {"O63": "C100 1.36, Si48 1.63", "C100": "H101 1.10, F104 1.34, F103 1.38, O63 1.36"}, "bader_charges_e": {"O63": -1.4, "C100": 1.78}, "gap_eV": {"r²SCAN+rVV10": 6.59, "HSE06-D3(BJ)": 7.69}, "band_edges_from_the_vacuum_eV": {"r²SCAN+rVV10": {"highest_filled": -8.53, "lowest_empty": -1.93}, "HSE06-D3(BJ)": {"highest_filled": -9.5, "lowest_empty": -1.81}}, "dipole_e_Å": -0.62}, {"state": "the leaving gas", "is": "a molecule of SiF₄", "lengths_Å": {"Si74–F102": 1.56}, "bonded_neighbours_Å": {"Si74": "F98 1.56, F96 1.56, F94 1.56, F102 1.56", "F102": "Si74 1.56"}, "bader_charges_e": {"Si74": 3.3, "F102": -0.82}, "homo_lumo_gap_eV": {"r²SCAN+rVV10": 10.5, "HSE06-D3(BJ)": 11.51}}]}, "structures": {"about": "Positions in Å of the reacting groups and the atoms that hold them, with the vacuum along +z. The minima and saddles are r²SCAN+rVV10's. The slab is periodic in its plane, so two bonded atoms may be printed a cell apart.", "the path's start": "Si48 7.52 2.55 11.96; O63 6.76 3.25 13.20; Si74 5.43 3.33 14.08; F94 5.76 3.39 15.61; F96 4.45 2.15 13.76; F98 4.67 4.67 13.75; C100 4.71 7.03 16.29; H101 5.06 5.99 16.34; F102 5.39 7.80 17.14; F103 3.41 7.11 16.59; F104 4.89 7.52 15.05", "the saddle": "Si48 7.45 2.56 12.04; O63 6.65 3.25 13.23; Si74 6.52 2.63 14.94; F94 8.10 2.27 14.83; F96 5.34 1.65 14.45; F98 6.46 2.22 16.50; C100 4.96 4.99 13.32; H101 5.60 5.00 12.45; F102 5.98 4.14 15.27; F103 4.08 4.11 13.46; F104 4.89 5.97 14.10", "the path's end": "Si48 7.50 2.57 11.95; O63 6.73 3.37 13.15; Si74 6.16 2.28 16.70; F94 7.64 2.54 16.23; F96 5.17 2.07 15.51; F98 6.14 1.06 17.67; C100 5.50 3.95 13.01; H101 5.42 4.64 12.17; F102 5.71 3.55 17.49; F103 4.55 2.98 12.85; F104 5.22 4.60 14.15"}, "notes_on_the_results": {"doubts": ["This is one patch of 1.5 nm² of one glass, whose sites differ from each other and from other patches'. It has strained small rings, and hollows about 5 Å deep. Its highest filled level lies at its back.", "Another proposed path, which might be lower, came to nothing in DFT. It reacted in another way first."]}, "run_times": ["search for the lowest product with the learned potential PET-MAD and D3(BJ), 3 runs (97 to 104 atoms): 467 to 794 s each on 16 vCPUs (AMD EPYC).", "relaxations with the learned potential PET-MAD and D3(BJ) (99 atoms): 539 s on 8 vCPUs (AMD EPYC).", "search for the step's paths with the learned potential PET-MAD and D3(BJ) (104 atoms): 7,778 s on 16 vCPUs (Intel Xeon).", "starts for a second search with the learned potential PET-MAD and D3(BJ) (104 atoms): 552 s on 8 vCPUs (AMD EPYC).", "searches for saddles and their ends with a learned potential, and not DFT (104 atoms): 464 s on one shared H100.", "first guesses at the step's saddles with the learned potential PET-MAD and D3(BJ) (104 atoms): 563 s on 16 vCPUs (Intel Xeon).", "relaxations with a learned potential, and not DFT (99 atoms): 20 s on one shared H100.", "checks of the proposed structures with the learned potential PET-MAD and D3(BJ) (104 atoms): 72 s on 8 vCPUs (AMD EPYC).", "single points of a molecule or a capped cluster in HSE06-D3(BJ), ωB97M-V, r²SCAN+rVV10, in a triple-zeta basis, in PySCF, 7 runs (5 to 14 atoms): 31 to 170 s each on 8 vCPUs (AMD EPYC, Intel Xeon).", "CCSD(T) of a molecule or a capped cluster in a triple-zeta basis, with MP2 in a quadruple-zeta one, in PySCF, 4 runs (5 to 9 atoms): 25 to 94 s each on 8 vCPUs (AMD EPYC, Intel Xeon).", "CCSD(T) of a molecule or a capped cluster in a triple-zeta basis, with MP2 in a quadruple-zeta one, in PySCF, 3 runs (14 atoms): 1,144 to 1,357 s each on 16 vCPUs (AMD EPYC, Intel Xeon)."]}